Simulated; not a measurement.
{"formula": "V3O4F2", "space_group": "Pc", "property": "Bader charges", "method": {"name": "r²SCAN+U (U = 1 eV on V), with Bader's analysis of the density", "program": "our DFT code", "known_error": "In our tests on over 100 crystals, our DFT code's and VASP's mean charges of an element differed by 0.01 e in the median, and by about 0.3 e at most, in perchlorates, where our DFT code's match a calculation with all the electrons."}, "notes": ["Sites are numbered by element in the order of the structure's list, and are given only where an element's atoms differ by 0.05 e or more.", "A Bader charge is not an oxidation state: in a salt it's usually smaller, and in an alloy it also counts how the atoms share the space.", "Our own script averages the atoms' charges, and gives any maximum of the density on a bond between two like atoms of a non-metal or metalloid to those atoms.", "The remaining notes are on the crystal's structure and ground state.", "In our tests on oxides, the gap in r²SCAN with a U missed measured ones by 0.5 eV on average, and was about as often too wide as too narrow.", "r²SCAN+U can choose the wrong magnetic order, or give one to a crystal that really has none."], "structure": {"cell": {"a": 4.561, "b": 4.582, "c": 10.239, "beta": 116.73}, "sites": [["V", "2a", 0, 0.2237, 0], ["V", "2a", 0.2332, 0.2706, 0.3145], ["V", "2a", 0.6183, 0.2533, 0.6597], ["O", "2a", 0.2418, 0.0589, 0.4894], ["O", "2a", 0.2997, 0.448, 0.1511], ["O", "2a", 0.9097, 0.0648, 0.1555], ["O", "2a", 0.9726, 0.4316, 0.8285], ["F", "2a", 0.5792, 0.0426, 0.8296], ["F", "2a", 0.6408, 0.4563, 0.484]], "relaxed_in": "r²SCAN+U (U = 1 eV on V)", "starting_structure": "a calculated one from the Materials Project"}, "values": {"mean_charges_e": {"V": 2.07, "O": -1.17, "F": -0.78}, "charges_of_unlike_sites_e": {"V1": 2.18, "V2": 2.03, "V3": 2.01, "O1": -1.13, "O2": -1.17, "O3": -1.19, "O4": -1.18}, "mean_basin_volumes_Å3": {"V": 7.7, "O": 12.3, "F": 11.5}}, "ground_state": {"method": "r²SCAN+U", "program": "our DFT code", "energy_above_hull_meV_per_atom": 7, "magnetic_order": "ferromagnetic"}, "notes_on_the_results": {"notes": ["The remaining notes are on the crystal's structure and ground state.", "The crystal's structure is within 0.1 Å of space group P2_1/c.", "Another structure of this formula, one from the Materials Project in space group Pmn2_1, lies 5 meV per atom below the crystal.", "The gap depends on the magnetic order: on the k-points of the final runs in r²SCAN+U, an order with opposed spins at +10.7 meV per V has a gap about 0.4 eV wider than the given order's."]}, "run_times": {"this_property": ["Our DFT code, r²SCAN+U single point with Bader charges (18 atoms, 192 k-points, spin-polarised): 72 s on 16 vCPUs (AMD EPYC)."]}}